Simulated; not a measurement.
{"formula": "K3Ta2S11", "space_group": "C2/c", "property": "relaxed structure and formation energy", "method": {"name": "r²SCAN+rVV10", "program": "dft"}, "notes": ["A learned potential took the relaxation's first steps, and DFT finished it. No distortion of lower symmetry was looked for, except any that an order of spins or orbitals brings, so the crystal may be unstable against one.", "The values with spin–orbit coupling rest on a further run, with no atom moved. All the others leave it out.", "The hull is built from a list of measured and predicted phases of these elements, in the same method. Most of those were relaxed by a learned potential and then loosely by DFT, which in a few left the potential's cell as it was.", "In our tests the cohesive energies of 22 transition metals missed by 0.4 eV per atom on average, and a compound carries its elements' errors in proportion.", "A label such as K1 counts that element's sites, in the structure's order.", "The formation energy is relative to bcc K, bcc Ta and orthorhombic S₈.", "The gap in r²SCAN+rVV10 is typically 20 to 30% too narrow, by our tests."], "structure": {"cell": {"a": 35.525, "b": 7.815, "c": 12.102, "beta": 100.4}, "sites": [["K", "8f", 0.0326, 0.1757, 0.094], ["K", "8f", 0.1174, 0.2751, 0.8296], ["K", "8f", 0.2092, 0.3466, 0.2569], ["Ta", "8f", 0.0824, 0.2021, 0.4272], ["Ta", "8f", 0.1775, 0.2151, 0.5812], ["S", "8f", 0.038, 0.4413, 0.4282], ["S", "8f", 0.0452, 0.0155, 0.8519], ["S", "8f", 0.0498, 0.3039, 0.5785], ["S", "8f", 0.1054, 0.3282, 0.269], ["S", "8f", 0.1188, 0.044, 0.5969], ["S", "8f", 0.132, 0.4527, 0.5517], ["S", "8f", 0.1405, 0.1387, 0.3543], ["S", "8f", 0.1641, 0.0952, 0.0547], ["S", "8f", 0.1838, 0.4933, 0.497], ["S", "8f", 0.2031, 0.2386, 0.7625], ["S", "8f", 0.2343, 0.1361, 0.5017]], "relaxed_in": "r²SCAN+rVV10", "before_relaxation": {"source": "a measured one from the Crystallography Open Database", "space_group": "C2/c", "cell": {"a": 35.563, "b": 7.836, "c": 12.139, "beta": 100.56}, "sites": [["K", "8f", 0.033, 0.1815, 0.0934], ["K", "8f", 0.1169, 0.275, 0.8293], ["K", "8f", 0.2093, 0.3446, 0.256], ["Ta", "8f", 0.0826, 0.2024, 0.4274], ["Ta", "8f", 0.1773, 0.2146, 0.5799], ["S", "8f", 0.0382, 0.4402, 0.4279], ["S", "8f", 0.0453, 0.0123, 0.8523], ["S", "8f", 0.05, 0.3028, 0.5779], ["S", "8f", 0.1056, 0.3286, 0.27], ["S", "8f", 0.119, 0.0431, 0.5963], ["S", "8f", 0.1316, 0.4509, 0.551], ["S", "8f", 0.1406, 0.1394, 0.3548], ["S", "8f", 0.1644, 0.094, 0.0537], ["S", "8f", 0.1834, 0.4923, 0.4968], ["S", "8f", 0.2026, 0.2378, 0.7602], ["S", "8f", 0.2343, 0.1362, 0.5014]]}}, "values": {"formation_energy_eV_per_atom": -1.001, "energy_above_hull_meV_per_atom": 1, "cohesive_energy_eV_per_atom": 4.33, "band_gap_eV": 1.9, "gap_is_direct": false, "least_direct_gap_eV": 1.93, "density_g_per_cm3": 3.34, "volume_Å3_per_atom": 25.82, "magnetic_order": "none", "formation_energy_with_spin_orbit_eV_per_atom": -0.999, "band_gap_with_spin_orbit_eV": 1.89, "least_direct_gap_with_spin_orbit_eV": 1.92, "dimensions_of_bonding": 3, "is_polar": false, "nearest_neighbours_Å": {"S–S": 2.08, "Ta–S": 2.23, "K–S": 3.2}, "neighbours": {"K1": "9 S at 3.23 to 3.81 Å [1 more S at 4.12 Å]", "K2": "11 S at 3.20 to 3.94 Å [1 more S at 4.08 Å]", "K3": "8 S at 3.23 to 3.39 Å [2 more S at 3.70 to 3.72 Å]", "Ta1 and Ta2": "7 S (6 at 2.23 to 2.54 and 1 at 2.87 to 2.88 Å) [distorted TaS₇ pentagonal bipyramid; more S from 3.65 Å]", "S1": "1 S at 2.09 Å, 1 Ta at 2.45 Å (S–S–Ta 65°) and 3 K (1 at 3.23, 1 at 3.63 and 1 at 3.94 Å)", "S2": "1 Ta at 2.24 Å and 4 K at 3.29 to 3.42 Å", "S3": "1 S at 2.09 Å, 1 Ta at 2.47 Å (S–S–Ta 64°) and 3 K (1 at 3.42, 1 at 3.52 and 1 at 3.81 Å)", "S4, S8 and S11": "1 S at 2.08 to 2.10 Å, 1 Ta at 2.42 to 2.48 Å (S–S–Ta 65 to 106°) and 2 K at 3.20 to 3.36 Å", "S5": "1 S at 2.08 Å, 2 Ta at 2.51 and 2.54 Å and 2 K at 3.35 and 3.51 Å", "S6": "1 S at 2.09 Å, 2 Ta at 2.45 and 2.87 Å and 3 K (1 at 3.39, 1 at 3.70 and 1 at 3.76 Å)", "S7": "1 S at 2.09 Å, 2 Ta at 2.44 and 2.88 Å and 2 K at 3.32 and 3.34 Å", "S9": "1 S at 2.09 Å, 1 Ta at 2.43 Å (S–S–Ta 65°) and 3 K (2 at 3.35 and 1 at 3.39 Å)", "S10": "1 Ta at 2.23 Å and 3 K (1 at 3.24, 1 at 3.25 and 1 at 3.30 Å)"}, "shortest_distances_of_other_pairs_Å": {"Ta–Ta": 3.55}, "lowest_mixture_of_other_formulas": [{"formula": "K4Ta2S11", "space_group": "P-1", "share_of_atoms": 0.531, "formation_energy_eV_per_atom": -1.096, "structure_is_from": "the Materials Project"}, {"formula": "KTaS5", "space_group": "P2_1/c", "share_of_atoms": 0.438, "formation_energy_eV_per_atom": -0.96, "structure_is_from": "the Materials Project"}, {"formula": "S", "share_of_atoms": 0.031}], "energy_above_that_mixture_meV_per_atom": 1}, "measured": ["Measured at an unlisted temperature: a = 35.563 Å, b = 7.836 Å, c = 12.139 Å and β = 100.56° (Stoll et al., Zeitschrift für anorganische und allgemeine Chemie 628, 2489, 2002; COD 1535196). The relaxed volume is 0.6% smaller. In the measured cell, the relaxed fractional coordinates put every atom within 0.05 Å of its measured place.", "Measured on K3Ta2S11 (P21/c): band gap 2.21 eV (powder, diffuse reflectance).", "Measured: volume 25.98 Å³/atom (diffraction)."], "notes_on_the_results": {"notes": ["Its formula gives only the ratio of its atoms. Judged by their distances, some form S2 groups.", "Through its 7 S, each Ta shares a face with 1 Ta. That count leaves out K.", "Another structure of this formula, a measured one (COD 1535199) in space group P2_1/c, lies 3 meV per atom below the crystal, which counts as a tie, and its volume is about 4% smaller.", "The relaxed crystal is itself among the listed phases, one from the Materials Project, and the Materials Project or the COD lists a sample in its space group.", "No moments survive from a start with parallel spins.", "The band gap is indirect, from the zone-boundary point k = (1, 0, 0) to the zone-boundary point k = (0.5, 0.5, 0). The least direct gap lies at a point near k = (0, 0.33, 0). Here k is in the reciprocal axes of the conventional cell."], "on_the_method": {"known_error": "On compounds with a large volume per atom in our tests, it missed measured formation enthalpies by 0.06 eV per atom and volumes by 1.7% on average. Its competing phases and elements may have used any of our builds. Put on one zero, their energies agreed within 0.13 meV per atom in nine of ten, but about one magnetic run in fifty ended in another state."}}, "run_times": {"relaxation_and_ground_state": ["The learned potential PET-MAD, first guess at the structure, which DFT may not use (64 atoms): 36 s on 4 vCPUs (Intel Xeon).", "r²SCAN+rVV10 single point, 3 runs (64 atoms): from 13 s (6 k-points) to 36 s (30 k-points) on 16 vCPUs (AMD EPYC), summing to 71 s.", "r²SCAN+rVV10 relaxation (64 atoms, 6 k-points, 8 steps): 28 s on 16 vCPUs (AMD EPYC).", "r²SCAN+rVV10 single point with band energies, 2 runs (64 atoms, 6 k-points): 33 s (bands at 24 k-points) and 51 s (bands at 22 k-points) on 16 vCPUs.", "r²SCAN+rVV10+SOC single point with band energies (64 atoms, 6 k-points, bands at 12 k-points): 78 s on 16 vCPUs (AMD EPYC).", "Together these used 72 vCPU-minutes."]}}